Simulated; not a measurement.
{"formula": "Cs2HfMo3O12", "space_group": "C2/c", "property": "spin–orbit splittings at the band edges", "method": {"name": "r²SCAN with spin–orbit coupling", "program": "dft", "known_error": "In our tests on 11 semiconductors with no atom heavier than tellurium, r²SCAN's split-off energies were typically 5% under the measured ones (in Carrier and Wei, arXiv:cond-mat/0403409), while its gaps are usually too narrow, and its spin splittings have had only one test against measurement (Sakano et al., arXiv:1205.3005)."}, "notes": ["The bands, and so the gap, were made self-consistent with spin–orbit coupling, with no atom moved.", "The crystal has an inversion, which with time reversal keeps every level twofold, so no band's spins are split.", "Coordinates of k are in the reciprocal axes of the conventional cell.", "The remaining notes are on the crystal's structure and ground state.", "In a wide-gap oxide of Ti, V, Nb, Ta, Mo or W, the gap in r²SCAN is typically 0 to 15% below the measured edge of absorption, by our tests."], "values": {"r²SCAN_gap_without_the_coupling_eV": 4.22, "r²SCAN_gap_with_the_coupling_eV": 4.21, "valence_top_at": "zone-boundary point k = (0.5, 0.5, −0.5)", "conduction_bottom_at": "zone-boundary point k = (1, 0, 0)", "valence_spin_splitting_meV": 0, "valence_spin_splitting_coefficient_α_eV_Å": 0, "conduction_spin_splitting_meV": 0, "conduction_spin_splitting_coefficient_α_eV_Å": 0}, "structure": {"cell": {"a": 19.428, "b": 6.987, "c": 10.799, "beta": 105.46}, "sites": [["Cs", "8f", 0.1665, 0.4666, 0.065], ["Hf", "4a", 0, 0, 0], ["Mo", "4e", 0, 0.613, 0.25], ["Mo", "8f", 0.1306, 0.096, 0.3201], ["O", "8f", 0.0104, 0.2407, 0.8928], ["O", "8f", 0.0741, 0.4689, 0.2693], ["O", "8f", 0.0766, 0.1392, 0.4319], ["O", "8f", 0.0806, 0.0986, 0.1515], ["O", "8f", 0.1657, 0.1306, 0.8532], ["O", "8f", 0.2032, 0.2474, 0.3469]], "relaxed_in": "r²SCAN", "starting_structure": "a calculated one from the Open Quantum Materials Database"}, "ground_state": {"method": "r²SCAN", "program": "dft", "energy_above_hull_meV_per_atom": 0, "magnetic_order": "none"}, "notes_on_the_results": {"notes": ["Without the coupling, neither edge is a threefold level that lies clear of the other bands, so no split-off energy is given."]}, "run_times": {"this_property": ["r²SCAN+SOC single point with band energies (36 atoms, 16 k-points, with a search for the band edges over many further k-points): 46 s on 16 vCPUs (Intel Xeon)."]}}